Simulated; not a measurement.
{"formula": "Sr3CuTa2O9", "space_group": "C2/m", "property": "lattice thermal conductivity", "of": {"temperature_K": 300}, "method": {"name": "harmonic phonons by finite displacements in r²SCAN", "program": "Our DFT code for the forces and phonopy 4.13 for the interpolation, with our own scripts for the force constants and sums", "known_error": "In our tests of r²SCAN, 11 of 136 crystals with a measured structure had an imaginary mode, and in 7 crystals whose lowest mode was at 20i to 73i cm⁻¹, VASP's lay within 9 cm⁻¹ of it."}, "notes": ["Wavevectors q are in the reciprocal axes of the conventional cell.", "The values leave out spin–orbit coupling.", "The remaining notes are on the crystal's structure and ground state.", "r²SCAN can choose the wrong magnetic order, or give one to a crystal that really has none."], "caution": "Some of these results are doubtful; see the notes after them.", "values": {"conductivity_W_per_m_K": null}, "structure": {"cell": {"a": 9.697, "b": 5.719, "c": 6.972, "beta": 92.62}, "sites": [["Sr", "2a", 0, 0, 0], ["Sr", "4i", 0.3361, 0, 0.3383], ["Cu", "2c", 0, 0, 0.5], ["Ta", "4i", 0.3265, 0, 0.8218], ["O", "2b", 0, 0.5, 0], ["O", "4e", 0.25, 0.25, 0], ["O", "4i", 0.1486, 0, 0.6884], ["O", "8j", 0.1014, 0.2592, 0.3343]], "relaxed_in": "r²SCAN", "starting_structure": "a calculated one from the Alexandria database"}, "ground_state": {"method": "r²SCAN", "program": "our DFT code", "energy_above_hull_meV_per_atom": 17, "magnetic_order": "antiferromagnetic"}, "notes_on_the_results": {"notes": ["No conductivity was calculated, since the Boltzmann equation needs every phonon to be real.", "There are imaginary modes at 5 of the 6 wavevectors that were calculated. The lowest calculated mode is 127i cm⁻¹ at q = (0, 0, 1/2). It has 100% of its kinetic energy on O. O moves furthest. So the crystal would distort at 0 K, unless zero-point motion prevents it. Heat can make such a structure stable, which harmonic phonons can't show.", "The remaining notes are on the crystal's structure and ground state.", "The crystal's relaxation began in space group P-3m1 with 15 atoms in the primitive cell, and didn't keep that symmetry.", "Without a U, the gap in r²SCAN of a compound with moments on an open d shell can be several times too narrow."]}, "run_times": {"this_property": ["Our DFT code, r²SCAN single point, 131 runs (spin-polarised): from 15 s (30 atoms, 72 k-points) to 89 s (60 atoms, 36 k-points) on 16 vCPUs, summing to 1.8 h.", "Our DFT code, PBEsol+U single point, 2 runs (30 atoms, 24 k-points, spin-polarised): 17 s each on 4 vCPUs (AMD EPYC).", "Our DFT code, PBEsol+U single point (30 atoms, 108 k-points, spin-polarised): 18 s on 16 vCPUs (AMD EPYC).", "Our DFT code, PBEsol+U search for the lowest filling of the orbitals (30 atoms, 12 k-points, spin-polarised, light settings): 1.8 min on 4 vCPUs (AMD EPYC).", "Our DFT code, PBEsol+U relaxation (30 atoms, 24 k-points, spin-polarised, 7 steps): 22 s on 16 vCPUs (AMD EPYC).", "Our DFT code, PBEsol+U single point with band energies, 5 runs (30 atoms, 108 k-points, spin-polarised): from 21 s (bands at 15 k-points) to 46 s (bands at 76 k-points) on 16 vCPUs (AMD EPYC), summing to 2.5 min.", "Our DFT code, PBEsol+U DFPT permittivity and Born charges with their ground state (30 atoms, 45 k-points, further k-points of its own for the field's response, spin-polarised): 2.0 min on 16 vCPUs (AMD EPYC).", "phonopy, phonon spectrum and thermal properties from given force constants (15 atoms): 6 s on 4 vCPUs (AMD EPYC).", "phonopy, phonon density of states from given force constants (15 atoms): 3 s on 4 vCPUs (AMD EPYC).", "Together these used 30 vCPU-hours."]}}